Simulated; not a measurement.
{"formula": "AuBi2", "space_group": "P-3m1", "property": "electric field gradients and quadrupole couplings", "method": {"name": "r²SCAN+rVV10", "program": "dft", "known_error": "These runs use's own PAW data, which differ from the ground state's."}, "notes": ["Spin–orbit coupling is left out, which can move the gradients at and beside Au and Bi. In our tests it moved some heavy elements' by next to nothing, and Bi's in Bi₂Se₃ by over half."], "caution": "Some of these results are doubtful; see the notes after them.", "structure": {"cell": {"a": 4.264, "c": 5.301}, "sites": [["Au", "1a", 0, 0, 0], ["Bi", "2d", "1/3", "2/3", 0.2732]], "relaxed_in": "r²SCAN+rVV10", "starting_structure": "a calculated one from the Alexandria database"}, "values": {"sites": {"Au": {"Vzz_1e21_V_per_m2": 6.82, "asymmetry": 0.0, "isotope": "197Au", "quadrupole_coupling_size_MHz": 90.1, "highest_NQR_line_MHz": 45.1}, "Bi": {"Vzz_1e21_V_per_m2": 6.68, "asymmetry": 0.0, "Vzz_axis": "along c", "isotope": "209Bi", "quadrupole_coupling_size_MHz": 68.1, "highest_NQR_line_MHz": 11.4}}}, "ground_state": {"method": "r²SCAN+rVV10", "program": "dft", "energy_above_hull_meV_per_atom": 11, "magnetic_order": "none"}, "notes_on_the_results": {"notes": ["The gradients are for atoms at rest. Vzz is the tensor's principal value of largest size. A coupling is the size of eQVzz/h, for the isotope's tabulated quadrupole moment Q (Stone, IAEA, INDC(NDS)-0833, 2021, and for Bi arXiv:2503.19488).", "By Löwdin's projections in the DFT code, Bi's p orbital along the axis of Vzz holds 1.04 electrons, and the two across it 1.10 each on average. These counts move charge from anions to cations, so they compare only between sites with like neighbours, and to about 0.03 electron. In our tests an imbalance of under 0.2 electron followed the gradient poorly.", "The gradient at Au is less sure than the known error says. Those of linear gold(I) were 11 to 38% too small, and those of square-planar gold(III) up to 1.9 mm/s off, most of all where the measured one is near zero.", "At Au, a coarser mesh of k-points may change the gradient by up to a quarter, or by 0.04 × 10²¹ V/m² where it is small.", "The remaining notes are on the crystal's structure and ground state.", "Another structure of this formula, one built by analogy with a form of AuSb₂, in space group Pa-3, lies 11 meV per atom below the crystal."]}, "run_times": {"this_property": ["r²SCAN+rVV10 single point with electric field gradients (3 atoms, 13,122 k-points): 78 s on 4 vCPUs (Intel Xeon).", "r²SCAN+rVV10 single point with electric field gradients on a coarser k-mesh as a check (3 atoms, 5,808 k-points): 36 s on 4 vCPUs (Intel Xeon).", "r²SCAN+rVV10 single point (3 atoms, 3,159 k-points): 38 s on 4 vCPUs (Intel Xeon).", "Together these used 10 vCPU-minutes."]}}